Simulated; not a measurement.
{"formula": "Cd4Be3Si3O12Te", "space_group": "P-43n", "property": "effective masses", "method": {"name": "r²SCAN without spin–orbit coupling or phonons, as the bare bands' conductivity masses, averaged over each edge's carriers at 300 K", "program": "The DFT code and BoltzTraP2 26.3.1", "known_error": "We have no test on bands as narrow as its holes', whose masses depend strongly on the functional, and whose real carriers often hop as small polarons, while in our tests the electrons' masses of 12 semiconductors were 8% off HSE06's."}, "notes": ["The distance to the next band is the least at one k-point, among the states within 0.1 eV of the edge.", "Spin–orbit coupling on its heavy atoms can change the masses markedly.", "The remaining notes are on the crystal's structure and ground state.", "The gap in r²SCAN is typically 20 to 30% too narrow, by our tests.", "With spin–orbit coupling a gap in r²SCAN is usually too narrow, so it needn't be nearer the real one than the gap without."], "caution": "The crystal's structure or ground state is in some doubt; see the notes after the results.", "values": {"electron_mass_mₑ": 0.39, "electron_density_of_states_mass_mₑ": 0.38, "effective_density_of_conduction_states_at_300_K_per_cm3": 5.8e+18, "conduction_bottom_at": "Γ", "distance_to_the_next_conduction_band_eV": 1.97, "hole_mass_mₑ": 9.5, "hole_density_of_states_mass_mₑ": 24, "effective_density_of_valence_states_at_300_K_per_cm3": 3e+21, "valence_top_at": "R", "distance_to_the_next_valence_band_eV": 0.0}, "structure": {"cell": {"a": 8.591}, "sites": [["Cd", "8e", 0.1857, 0.1857, 0.1857], ["Be", "6c", 0.25, 0.5, 0], ["Si", "6d", 0.25, 0, 0.5], ["O", "24i", 0.0626, 0.3538, 0.6464], ["Te", "2a", 0, 0, 0]], "relaxed_in": "r²SCAN", "starting_structure": "a calculated one from the Materials Project"}, "ground_state": {"method": "r²SCAN", "program": "dft", "energy_above_hull_meV_per_atom": 0, "magnetic_order": "none"}, "notes_on_the_results": {"notes": ["The valence band comes within 0.02 eV of its top at Γ too.", "Six bands meet at the valence top, to within 5 meV.", "The remaining notes are on the crystal's structure and ground state.", "The ground state's band edges weren't searched for again with spin–orbit coupling, so its gap with that may be too wide."]}, "run_times": {"this_property": ["r²SCAN single point with band energies, 5 runs (46 atoms, 3×3×3 k-mesh): from 16 s (bands at 10 k-points) to 4.6 min (bands at 320 k-points) on 16 vCPUs (AMD EPYC), summing to 11 min.", "r²SCAN single point with band energies (46 atoms, 3×3×3 k-mesh, bands at 1 k-point): 23 s on 4 vCPUs (AMD EPYC).", "BoltzTraP2, band interpolation and Boltzmann transport (46 atoms, 13 bands, 72 irreducible k-points): 4 s on 4 vCPUs (AMD EPYC).", "Together these used 2.9 vCPU-hours."]}}